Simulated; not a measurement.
{"formula": "C13H14FeO5", "space_group": "P-1", "property": "orbital make-up of the electronic states", "method": {"name": "r²SCAN+rVV10, with Löwdin's projections of the states", "program": "our DFT code", "known_error": "In our tests on 61 crystals, our DFT code and VASP agreed within 0.05 eV on a centre and 1 point on a share nine times in ten, but another choice of orbitals often changes a share by 10 to 60% of itself, and typically moves a centre by 0.1 eV, or by 0.3 for an early metal's d and 0.7 for a metal's p."}, "notes": ["Our DFT code projects the states on free atoms' orbitals, made orthogonal by Löwdin's method, and our own script averages over energy, so counts and shares are approximate.", "A shell's centre is the mean energy of the middle 80% of its filled states, over all its element's atoms, and its marks are the means around their 10% and 90% points. Its count includes its share of the bonds, so a formally empty shell has one too.", "What a shell has below the lowest energy that is counted, as in the 2s bands of N, O and F, is left out, so its count can be short.", "Energies are from the valence-band top, and states are counted down to −12 eV. A shell may have gaps between its marks, so its centre is a mean and needn't be a level. Weight in a distant band can pull a mark far out, and the centre too.", "The shares of the highest filled and the lowest empty state are means over any states that are degenerate with them. Those within 0.3 eV can differ, since a flatter band nearby can outweigh that state.", "The rest of the states lies in shells that aren't named, such as most elements' outer s, or in no orbital, as between the atoms. Most metals' empty p shells aren't projected on, so their neighbours' counts and shares take in part of that weight.", "The remaining notes are on the crystal's structure and ground state.", "In a crystal of molecules, the gap in r²SCAN+rVV10 was typically 35 to 45% narrower than by G₀W₀ in our tests."], "structure": {"cell": {"a": 5.992, "b": 7.369, "c": 14.678, "alpha": 78.05, "beta": 89.88, "gamma": 78.69}, "sites": [["Fe", "2i", 0.1358, 0.1479, 0.2318], ["H", "2i", 0.05, 0.2947, 0.5175], ["H", "2i", 0.054, 0.7879, 0.2268], ["H", "2i", 0.1487, 0.3176, 0.6278], ["H", "2i", 0.1701, 0.0908, 0.6023], ["H", "2i", 0.1775, 0.9658, 0.4659], ["H", "2i", 0.1705, 0.387, 0.9601], ["H", "2i", 0.2297, 0.4851, 0.352], ["H", "2i", 0.3243, 0.5075, 0.4625], ["H", "2i", 0.3284, 0.1533, 1.0066], ["H", "2i", 0.427, 0.1645, 0.3761], ["H", "2i", 0.4411, 0.8169, 0.4608], ["H", "2i", 0.3909, 0.9263, 0.7675], ["H", "2i", 0.4686, 0.3448, 0.9889], ["H", "2i", 0.4846, 0.5679, 0.3626], ["C", "2i", 0.0364, 0.8451, 0.8663], ["C", "2i", 0.0635, 0.2321, 0.5921], ["C", "2i", 0.0665, 0.7722, 0.691], ["C", "2i", 0.1587, 0.8524, 0.2659], ["C", "2i", 0.1739, 0.7746, 0.3709], ["C", "2i", 0.2167, 0.3631, 0.1818], ["C", "2i", 0.2919, 0.9019, 0.418], ["C", "2i", 0.313, 0.5713, 0.388], ["C", "2i", 0.3329, 0.2899, 0.9612], ["C", "2i", 0.3546, 0.9046, 0.2213], ["C", "2i", 0.3683, 0.0562, 0.348], ["C", "2i", 0.3855, 0.2651, 0.8648], ["C", "2i", 0.4688, 0.0153, 0.2648], ["O", "2i", 0.1521, 0.8473, 0.9284], ["O", "2i", 0.1913, 0.7177, 0.6385], ["O", "2i", 0.2697, 0.5015, 0.1459], ["O", "2i", 0.2763, 0.3466, 0.7943], ["O", "2i", 0.4195, 0.8677, 0.1345]], "relaxed_in": "r²SCAN+rVV10", "starting_structure": "a measured one from the Crystallography Open Database"}, "values": {"filled_shells": {"Fe 3d": {"electrons_per_atom": 6.8, "centre_eV": -1.6, "lower_mark_eV": -5.8, "upper_mark_eV": -0.3}, "H 1s": {"electrons_per_atom": 0.7, "centre_eV": -5.02, "lower_mark_eV": -9.8, "upper_mark_eV": -2.4}, "C 2p": {"electrons_per_atom": 2.7, "centre_eV": -4.8, "lower_mark_eV": -8.2, "upper_mark_eV": -1.6}, "O 2p": {"electrons_per_atom": 4.4, "centre_eV": -5.35, "lower_mark_eV": -8.6, "upper_mark_eV": -1.4}}, "shares_within_0.3_eV_of_the_valence_band_top_percent": {"C 2p": 42, "Fe 3d": 36, "O 2p": 9, "H 1s": 3, "the rest": 10}, "shares_within_0.3_eV_of_the_conduction_band_bottom_percent": {"C 2p": 41, "Fe 3d": 34, "O 2p": 7, "H 1s": 2, "the rest": 16}, "shares_of_the_highest_filled_state_percent": {"C 2p": 41, "Fe 3d": 37, "O 2p": 9, "H 1s": 3, "the rest": 10}, "shares_of_the_lowest_empty_state_percent": {"C 2p": 37, "Fe 3d": 35, "O 2p": 6, "H 1s": 3, "the rest": 19}}, "ground_state": {"method": "r²SCAN+rVV10", "program": "our DFT code", "energy_above_hull_meV_per_atom": 218, "magnetic_order": "none"}, "notes_on_the_results": {"notes": ["The remaining notes are on the crystal's structure and ground state.", "Its volume ends 6% smaller than in the measured structure from which it began. The calculation leaves out thermal and zero-point expansion."]}, "run_times": {"this_property": ["Our DFT code, r²SCAN+rVV10 single point with density of states (66 atoms, 60 k-points, 320-point k-mesh for the density of states): 6.1 min on 16 vCPUs (Intel Xeon)."]}}